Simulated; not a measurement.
{"formula": "BaSrTaN3", "space_group": "C2/c", "property": "band gap under pressure", "method": {"name": "r²SCAN, from cells of slightly less and more volume with the shape and atoms relaxed, at 0 K", "program": "dft", "known_error": "In our tests of r²SCAN on nine mostly stiff crystals without moments, the gap's dE/d ln V was on average 1.0 eV from the measured one and its dE/dP 7 meV per GPa, though a soft crystal's error per GPa can be many times that."}, "notes": ["The slopes leave out spin–orbit coupling, which can change them.", "The remaining notes are on the crystal's structure and ground state.", "The gap in r²SCAN is typically 20 to 30% too narrow, by our tests."], "caution": "Some of these results are doubtful; see the notes after them.", "values": {"gap_slope_with_pressure_meV_per_GPa": -14.2, "gap_slope_with_log_volume_eV": 1.3, "least_direct_gap_slope_with_log_volume_eV": 1.3, "hydrostatic_bulk_modulus_GPa": 91.9}, "structure": {"cell": {"a": 6.156, "b": 12.045, "c": 5.786, "beta": 101.03}, "sites": [["Ba", "4e", 0, 0.2472, 0.25], ["Sr", "4e", 0, 0.5787, 0.25], ["Ta", "4e", 0, 0.9491, 0.25], ["N", "4e", 0, 0.7885, 0.25], ["N", "8f", 0.2099, 0.0374, 0.4932]], "relaxed_in": "r²SCAN", "starting_structure": "a calculated one from the Alexandria database"}, "ground_state": {"method": "r²SCAN", "program": "dft", "energy_above_hull_meV_per_atom": 56, "band_gap_eV": 1.64, "band_gap_with_spin_orbit_eV": 1.64, "magnetic_order": "none"}, "notes_on_the_results": {"notes": ["With 2% less and more volume (steps of 0.02 in ln V), and the shape and atoms relaxed, the pressure changes by +1.92 and −1.75 GPa, which is a bulk modulus of 91.9 GPa. Each 1% of volume changes a by 0.38%, b by 0.28% and c by 0.25%, and the angles too.", "The r²SCAN gap changes by −27 meV when squeezed and by +26 meV when stretched, so dE/d ln V is 1.30 eV and dE/dP is −14.2 meV per GPa.", "The gap stays direct, so the least direct gap has nearly the same slope.", "In this method a strain lowers the structure's energy, so it is mechanically unstable, and these results are for it with its symmetry kept."]}, "run_times": {"this_property": ["r²SCAN relaxation in a fixed cell, 9 runs (12 atoms, 192 k-points): from 13 s (1 step) to 32 s (6 steps) on 16 vCPUs (Intel Xeon), summing to 3.1 min.", "r²SCAN single point with band energies, 3 runs (12 atoms, 45 k-points, bands at 52 k-points): 22 to 25 s each on 4 vCPUs (Intel Xeon), summing to 72 s.", "Together these used 54 vCPU-minutes."]}}